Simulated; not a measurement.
{"formula": "SrGa2Si2O8", "space_group": "C2/c", "property": "phonon spectrum", "method": {"name": "harmonic phonons by finite displacements in r²SCAN", "program": "The DFT code for the forces and phonopy 4.13 for the interpolation, with our own scripts for the force constants and sums", "known_error": "In our tests of r²SCAN on insulators without moments, the highest optical frequency at Γ, without any longitudinal shift, was typically 1.3% from the measured one (91 crystals) and the entropy at 298 K 1.2% (62), with nine in ten within about 6 and 4%, but one soft polar mode was 30% too low."}, "notes": ["The force constants are from frozen waves at 6 distinct wavevectors, on a superlattice that is at least 17 Å across.", "The LO–TO splitting is from Born charges and ε∞ found by perturbation theory with r²SCAN.", "The optical frequencies at Γ are without the shift of the longitudinal modes.", "The sums over the modes are given whether or not the crystal survives to each temperature, and leave out anharmonicity and thermal expansion.", "An instability between the calculated wavevectors could be missed, as could a weak one to a uniform strain.", "The Debye temperature is that of a Debye spectrum with the same mean frequency, and can lie far from the usual one, which rests on the sound waves.", "The dispersion's lines are in the reciprocal axes of the conventional cell, and run from Γ up to the wave that doubles the primitive cell. A point with * is interpolated, which is least sure for the lowest branches, and can make a real mode imaginary. At ζ = 0 the longitudinal modes have their shift for that direction. Only the lowest and the highest modes are listed, and … stands for the rest.", "Wavevectors q are in the reciprocal axes of the conventional cell.", "The remaining notes are on the crystal's structure and ground state.", "A real form can lie above another if it is made at high pressure or temperature. DFT can also misrank two forms, as r²SCAN puts rutile above anatase, and hcp Co above bcc.", "The gap in r²SCAN is typically 20 to 30% too narrow, by our tests."], "caution": "The crystal's structure or ground state is in some doubt; see the notes after the results.", "structure": {"cell": {"a": 13.253, "b": 13.169, "c": 8.504, "beta": 99.93}, "sites": [["Sr", "8f", 0.1842, 0.2463, 0.1993], ["Ga", "8f", 0.0799, 0.3735, 0.5242], ["Ga", "8f", 0.1301, 0.0713, 0.8804], ["Si", "8f", 0.0792, 0.1396, 0.508], ["Si", "8f", 0.1444, 0.4215, 0.9021], ["O", "8f", 0.0439, 0.1339, 0.9973], ["O", "8f", 0.059, 0.3743, 0.9977], ["O", "8f", 0.1076, 0.2503, 0.4405], ["O", "8f", 0.1189, 0.0647, 0.3795], ["O", "8f", 0.1356, 0.4568, 0.392], ["O", "8f", 0.1414, 0.1267, 0.6884], ["O", "8f", 0.1474, 0.3712, 0.729], ["O", "8f", 0.2503, 0.3751, 0.0061]], "relaxed_in": "r²SCAN", "starting_structure": "a measured one from the Crystallography Open Database"}, "values": {"has_imaginary_modes": false, "highest_frequency_cm-1": 1101, "optical_frequencies_at_gamma_cm-1": [23, 51, 52, 70, 72, 73, 76, 77, 80, 83, 84, 96, 101, 105, 106, 106, 111, 112, 114, 119, 119, 119, 126, 132, 136, 142, 143, 145, 147, 149, 153, 155, 157, 159, 162, 163, 170, 176, 177, 181, 190, 191, 194, 199, 199, 203, 207, 209, 209, 221, 222, 227, 228, 231, 238, 245, 256, 271, 277, 280, 285, 292, 300, 313, 316, 318, 319, 321, 321, 321, 335, 338, 342, 343, 345, 353, 358, 364, 366, 372, 374, 424, 428, 434, 435, 440, 446, 447, 450, 466, 467, 472, 478, 484, 486, 496, 506, 510, 512, 516, 532, 542, 543, 546, 558, 578, 579, 595, 596, 603, 605, 610, 616, 633, 646, 654, 654, 668, 668, 673, 681, 901, 902, 909, 911, 919, 920, 926, 936, 956, 958, 958, 959, 965, 968, 969, 970, 973, 975, 976, 979, 981, 985, 989, 993, 999, 1039, 1050, 1053, 1054, 1058, 1077, 1080], "highest_longitudinal_frequency_at_gamma_cm-1": 1101, "frequencies_at_zone_boundary_cm-1": {"q = (0, 0, 1/2)": [24, 24, 59, 59, 63, 63, 79, 79, 81, 81, 85, 85, 93, 93, 101, 101, 104, 104, 106, 106, 111, 111, 115, 115, 123, 123, 129, 129, 135, 135, 143, 143, 148, 148, 154, 154, 160, 160, 173, 173, 180, 180, 183, 183, 191, 191, 197, 197, 203, 203, 214, 214, 224, 224, 227, 227, 237, 237, 243, 243, 278, 278, 281, 281, 301, 301, 304, 304, 314, 314, 331, 331, 334, 334, 340, 340, 346, 346, 358, 358, 364, 364, 365, 365, 428, 428, 440, 440, 446, 446, 455, 455, 465, 465, 478, 478, 490, 490, 501, 501, 511, 511, 526, 526, 541, 541, 553, 553, 588, 588, 594, 594, 602, 602, 618, 618, 642, 642, 652, 652, 668, 668, 679, 679, 905, 905, 911, 911, 924, 924, 928, 928, 956, 956, 960, 960, 968, 968, 969, 969, 971, 971, 976, 976, 983, 983, 989, 989, 1043, 1043, 1056, 1056, 1063, 1063, 1089, 1089], "q = (1/2, 1/2, 1/2)": [41, 52, 53, 62, 63, 72, 74, 78, 79, 80, 81, 84, 87, 91, 92, 96, 96, 102, 102, 106, 110, 114, 116, 119, 120, 122, 128, 131, 137, 140, 142, 146, 148, 154, 154, 160, 160, 163, 169, 172, 174, 176, 182, 187, 189, 193, 194, 200, 204, 210, 213, 213, 220, 223, 227, 228, 237, 238, 245, 246, 274, 279, 279, 284, 301, 304, 304, 311, 312, 318, 325, 327, 330, 333, 342, 342, 343, 345, 356, 360, 362, 362, 366, 368, 428, 433, 436, 439, 442, 444, 448, 455, 464, 466, 478, 480, 486, 494, 501, 503, 511, 522, 522, 526, 543, 544, 552, 553, 589, 591, 591, 599, 601, 604, 609, 621, 639, 645, 651, 655, 665, 671, 672, 680, 901, 901, 905, 915, 926, 926, 930, 933, 956, 957, 961, 962, 967, 969, 970, 971, 972, 973, 977, 977, 982, 982, 989, 991, 1038, 1040, 1051, 1056, 1057, 1070, 1085, 1095], "q = (1, 0, 0)": [42, 47, 48, 55, 56, 60, 66, 66, 69, 77, 79, 80, 84, 91, 94, 96, 100, 102, 107, 108, 108, 110, 110, 116, 118, 122, 126, 136, 138, 141, 143, 144, 153, 153, 154, 157, 160, 168, 169, 170, 174, 175, 180, 186, 194, 195, 195, 199, 205, 211, 212, 212, 221, 225, 229, 232, 233, 244, 248, 254, 269, 277, 279, 298, 301, 306, 310, 313, 313, 319, 320, 327, 327, 330, 341, 343, 343, 348, 349, 357, 359, 364, 368, 373, 424, 426, 435, 440, 442, 445, 446, 452, 464, 469, 476, 477, 482, 497, 498, 507, 510, 521, 522, 532, 542, 543, 545, 555, 580, 586, 588, 596, 605, 608, 615, 626, 640, 648, 651, 653, 664, 665, 676, 678, 901, 902, 907, 921, 921, 926, 933, 946, 955, 958, 960, 967, 968, 969, 971, 973, 973, 976, 976, 979, 986, 987, 988, 999, 1011, 1022, 1049, 1056, 1062, 1069, 1076, 1100], "q = (1/2, 1/2, 0)": [43, 46, 55, 55, 65, 66, 69, 71, 81, 82, 83, 85, 89, 90, 94, 97, 101, 104, 106, 106, 110, 112, 113, 118, 122, 122, 124, 125, 127, 130, 139, 140, 143, 145, 153, 156, 158, 161, 169, 170, 178, 183, 186, 189, 191, 194, 201, 208, 208, 212, 216, 219, 219, 224, 224, 227, 233, 238, 254, 256, 273, 274, 281, 290, 303, 306, 310, 311, 313, 318, 319, 327, 333, 335, 338, 340, 343, 349, 351, 353, 361, 366, 368, 377, 424, 433, 435, 438, 440, 445, 449, 450, 464, 469, 478, 481, 482, 492, 496, 507, 512, 513, 522, 530, 543, 543, 549, 556, 583, 584, 592, 594, 604, 606, 614, 620, 636, 649, 651, 655, 666, 672, 674, 675, 903, 904, 909, 916, 919, 923, 940, 945, 957, 958, 959, 963, 968, 969, 971, 972, 974, 978, 978, 981, 986, 987, 992, 996, 1020, 1025, 1050, 1054, 1057, 1065, 1081, 1093], "q = (1, 0, 1/2)": [57, 57, 62, 62, 71, 71, 76, 76, 84, 84, 92, 92, 95, 95, 96, 96, 100, 100, 104, 104, 108, 108, 114, 114, 123, 123, 124, 124, 133, 133, 136, 136, 141, 141, 148, 148, 165, 165, 172, 172, 176, 176, 182, 182, 194, 194, 200, 200, 209, 209, 218, 218, 220, 220, 225, 225, 237, 237, 245, 245, 278, 278, 287, 287, 301, 301, 309, 309, 317, 317, 323, 323, 333, 333, 338, 338, 347, 347, 355, 355, 361, 361, 365, 365, 426, 426, 441, 441, 443, 443, 451, 451, 466, 466, 480, 480, 489, 489, 500, 500, 522, 522, 524, 524, 544, 544, 552, 552, 591, 591, 592, 592, 604, 604, 616, 616, 643, 643, 652, 652, 666, 666, 676, 676, 902, 902, 912, 912, 923, 923, 932, 932, 954, 954, 964, 964, 966, 966, 968, 968, 973, 973, 979, 979, 984, 984, 991, 991, 1040, 1040, 1044, 1044, 1069, 1069, 1090, 1090]}, "dispersion_cm-1": {"(ζ, 0, 0)": {"ζ = 0": [0, 0, 0, 25, 51, 52, 70, 72, 73, 76, 77, 80, 84, 96, 98, 101, 106, "…", 1054, 1058, 1073, 1077, 1080], "ζ = 1/2*": [30, 31, 39, 55, 59, 64, 67, 71, 75, 78, 78, 87, 92, 96, 98, "…", 1056, 1062, 1070, 1075, 1092], "ζ = 1": [42, 47, 48, 55, 56, 60, 66, 66, 69, 77, 79, 81, 84, 91, 94, "…", 1057, 1062, 1069, 1076, 1100]}, "(0, ζ, 0)": {"ζ = 0": [0, 0, 0, 23, 51, 52, 70, 72, 76, 76, 77, 80, 83, 84, 96, 101, 105, "…", 1053, 1054, 1058, 1080, 1101], "ζ = 1/2*": [21, 30, 51, 59, 64, 66, 69, 71, 79, 80, 81, 85, 86, 89, 89, "…", 1054, 1061, 1063, 1078, 1101], "ζ = 1": [42, 47, 48, 55, 56, 60, 66, 66, 69, 77, 79, 81, 84, 91, 94, "…", 1057, 1062, 1069, 1076, 1100]}, "(0, 0, ζ)": {"ζ = 0": [0, 0, 0, 24, 51, 52, 70, 72, 73, 76, 77, 80, 84, 87, 96, 101, 106, "…", 1053, 1058, 1077, 1080, 1093], "ζ = 1/4*": [18, 22, 32, 51, 58, 62, 70, 74, 78, 80, 80, 81, 87, 89, 96, "…", 1054, 1057, 1072, 1085, 1092], "ζ = 1/2": [24, 24, 59, 59, 63, 63, 79, 79, 81, 81, 85, 85, 93, 93, 101, 101, 104, 104, 106, 106, 111, 111, 115, 115, 123, 123, 129, 129, 135, 135, "…", 989, 989, 1043, 1043, 1056, 1056, 1063, 1063, 1089, 1089]}}, "density_of_states": {"bin_width_cm-1": 100, "percent_of_modes": [11, 20, 11, 13, 10, 8, 8, 0, 0, 15, 5, 0]}, "mean_frequency_cm-1": 446, "mean_frequency_by_element_cm-1": {"Sr": 113, "Ga": 260, "Si": 596, "O": 496}, "debye_temperature_of_the_mean_frequency_K": 855, "widest_gap_cm-1": 218, "branch_groups": [{"branches": 84, "range_cm-1": [0, 377], "kinetic_energy_percent": {"O": 54, "Ga": 23, "Sr": 14}}, {"branches": 20, "range_cm-1": [424, 532], "kinetic_energy_percent": {"O": 74, "Si": 17}}, {"branches": 4, "range_cm-1": [541, 558], "kinetic_energy_percent": {"O": 54, "Si": 26, "Ga": 20}}, {"branches": 8, "range_cm-1": [578, 626], "kinetic_energy_percent": {"O": 54, "Si": 36, "Ga": 11}}, {"branches": 4, "range_cm-1": [633, 656], "kinetic_energy_percent": {"O": 62, "Si": 28, "Ga": 11}}, {"branches": 4, "range_cm-1": [663, 683], "kinetic_energy_percent": {"O": 68, "Si": 22}}, {"branches": 24, "range_cm-1": [901, 999], "kinetic_energy_percent": {"O": 77, "Si": 22}}, {"branches": 8, "range_cm-1": [1008, 1101], "kinetic_energy_percent": {"O": 68, "Si": 31}}], "zero_point_energy_meV_per_atom": 82.9, "vibrational_free_energy_meV_per_atom": {"50 K": 83, "100 K": 81, "200 K": 71, "298 K": 55, "600 K": -28, "1000 K": -190}, "vibrational_entropy_J_per_K_mol_atoms": {"50 K": 1.8, "100 K": 5.5, "200 K": 12.9, "298 K": 19.0, "600 K": 32.8, "1000 K": 44.5}, "isochoric_heat_capacity_J_per_K_mol_atoms": {"50 K": 3.4, "100 K": 7.8, "200 K": 13.5, "298 K": 17.1, "600 K": 22.0, "1000 K": 23.7}, "isochoric_specific_heat_at_298_K_J_per_g_K": 0.539, "mean_on_site_force_constant_N_per_m": {"Sr": 89, "Ga": 411, "Si": 754, "O": 328}, "rms_displacement_along_one_axis_at_298_K_Å": {"Sr": 0.116, "Ga": 0.084, "Si": 0.083, "O": 0.114}, "rms_displacement_along_one_axis_at_0_K_Å": {"Sr": 0.047, "Ga": 0.039, "Si": 0.043, "O": 0.062}, "rms_displacement_by_axis_at_298_K_Å": {"Sr": {"a": 0.115, "b": 0.132, "c": 0.092}, "Ga": {"a": 0.081, "b": 0.088, "c": 0.083}, "Si": {"a": 0.081, "b": 0.087, "c": 0.081}, "O": {"a": 0.114, "b": 0.118, "c": 0.109}}}, "ground_state": {"method": "r²SCAN", "program": "dft", "energy_above_hull_meV_per_atom": 19, "magnetic_order": "none"}, "notes_on_the_results": {"notes": ["The zone's boundary is listed only where a wave doubles the cell. The softest mode there has 37% of its kinetic energy on Sr, 29% on O and 25% on Ga, and moves the atoms mostly along b.", "The remaining notes are on the crystal's structure and ground state.", "The crystal lies 19 meV per atom above another structure of this formula, one from the Materials Project in space group P2_1/c."]}, "run_times": {"this_property": ["r²SCAN single point, 352 runs: from 9 s (52 atoms, 16 k-points) to 1.9 min (104 atoms, 8 k-points) on 16 vCPUs, summing to 3.9 h.", "r²SCAN DFPT permittivity and Born charges with their ground state (52 atoms, 18 k-points, further k-points of its own for the field's response): 54 s on 16 vCPUs (AMD EPYC).", "phonopy, phonon spectrum and thermal properties from given force constants (52 atoms): 24 s on 4 vCPUs (AMD EPYC).", "phonopy, phonon density of states from given force constants (52 atoms): 8 s on 4 vCPUs (AMD EPYC).", "phonopy, phonon dispersion from given force constants (52 atoms): 4 s on 4 vCPUs (AMD EPYC).", "Together these used 63 vCPU-hours."]}}